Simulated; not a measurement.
{"formula": "Ba2HfSnO6", "space_group": "Fm-3m", "property": "Seebeck coefficient against doping and temperature", "of": {"carriers": "holes"}, "method": {"name": "Boltzmann equation at a constant relaxation time, on r²SCAN's bands with spin–orbit coupling", "program": "The DFT code and BoltzTraP2 26.3.1", "known_error": "In our only tests with gaps over 1 eV in r²SCAN, on three oxides and TiCoSb, whose gaps reach 2.2 eV, it fell short of all 14 measured coefficients, typically by a third."}, "notes": ["BoltzTraP2 interpolated the bands from 64 k-points that symmetry leaves distinct, and misses further points near the edges by about 1 meV.", "Each mass is that of one parabolic band with as many holes and the same conductivity or Seebeck coefficient.", "While one sign of carrier conducts, the coefficient depends on how the relaxation time changes with energy, and not on its length. The second set of values has scattering in proportion to the density of states, which in doped crystals missed measurements by more, nearly always falling short, and sometimes had the wrong sign.", "Doping only moves the Fermi level in the static crystal's bands, which is crude at 10²¹ per cm³. Phonon drag and polarons are left out, and whether the crystal can be so doped or so heated isn't calculated.", "The remaining notes are on the crystal's structure and ground state.", "The gap in r²SCAN is typically 20 to 30% too narrow, by our tests."], "caution": "Some of these results are doubtful; see the notes after them.", "values": {"net_doping_per_cm3": [1e+18, 1e+19, 1e+20, 1e+21], "seebeck_coefficient_microvolt_per_K": {"300 K": [742, 544, 348, 160], "600 K": [810, 612, 413, 216], "900 K": [846, 648, 450, 252]}, "seebeck_coefficient_with_scattering_by_density_of_states_microvolt_per_K": {"300 K": [683, 486, 294, 138], "600 K": [780, 582, 384, 193], "900 K": [817, 619, 420, 223]}, "conductivity_over_relaxation_time_1e18_per_ohm_m_s": {"300 K": [0.014, 0.14, 1.4, 14], "600 K": [0.013, 0.13, 1.3, 13], "900 K": [0.011, 0.11, 1.1, 11]}, "fermi_level_below_the_valence_band_top_eV": {"300 K": [-0.15, -0.09, -0.03, 0.04], "600 K": [-0.36, -0.24, -0.12, 0.01], "900 K": [-0.59, -0.42, -0.24, -0.05]}, "conductivity_mass_in_electron_masses": {"300 K": [2.0, 2.0, 2.0, 2.1], "600 K": [2.2, 2.2, 2.2, 2.2], "900 K": [2.5, 2.5, 2.5, 2.5]}, "seebeck_mass_in_electron_masses": {"300 K": [6.9, 6.9, 6.9, 6.7], "600 K": [5.8, 5.8, 5.8, 5.5], "900 K": [5.1, 5.1, 5.1, 5.0]}, "highest_power_factor_over_relaxation_time_1e10_W_per_m_K2_s": {"300 K": 35, "600 K": 59, "900 K": 71}, "doping_at_that_power_factor_per_cm3": {"300 K": 1e+21, "600 K": 1e+21, "900 K": 1e+21}, "seebeck_coefficient_at_that_power_factor_microvolt_per_K": {"300 K": 160, "600 K": 216, "900 K": 252}, "gap_of_these_bands_eV": 4.85}, "structure": {"cell": {"a": 8.304}, "sites": [["Ba", "8c", 0.25, 0.25, 0.25], ["Hf", "4a", 0, 0, 0], ["Sn", "4b", 0.5, 0.5, 0.5], ["O", "24e", 0.2505, 0, 0]], "relaxed_in": "r²SCAN", "starting_structure": "a calculated one from the Alexandria database"}, "ground_state": {"method": "r²SCAN", "program": "dft", "energy_above_hull_meV_per_atom": 0, "magnetic_order": "none"}, "notes_on_the_results": {"notes": ["The bands have a gap of 4.85 eV, against a gap of 4.85 eV without spin–orbit coupling.", "Within 0.3 eV of their top, the valence bands have maxima at Γ (one valley, shared by 2 bands) and at Γ (one valley, 0.02 eV lower).", "The highest power factor is sought among the dopings of 10¹⁷ to 10²¹ per cm³ that give the coefficient the carriers' own sign, and leave the Fermi level within 0.5 eV of the gap. At 300, 600 and 900 K it is still rising at one of those limits."]}, "run_times": {"this_property": ["r²SCAN+SOC single point with band energies, 2 runs (10 atoms, 4×4×4 k-mesh): 14 s (bands at 10 k-points) and 18 s (bands at 20 k-points) on 4 vCPUs (AMD EPYC).", "r²SCAN+SOC single point with band energies (10 atoms, 4×4×4 k-mesh, bands at 58 k-points): 13 s on 16 vCPUs (AMD EPYC).", "BoltzTraP2, band interpolation and Boltzmann transport (10 atoms, 15 bands, 64 irreducible k-points): 7 s on 4 vCPUs (Intel Xeon).", "BoltzTraP2, band interpolation and search for valleys (10 atoms, 15 bands, 64 irreducible k-points): 4 s on 4 vCPUs (Intel Xeon).", "Together these used 6.3 vCPU-minutes."]}}